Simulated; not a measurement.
{"formula": "HfV2", "space_group": "P6_3/mmc", "property": "electric field gradients and quadrupole couplings", "method": {"name": "r²SCAN", "program": "dft", "known_error": "In our tests on 74 crystals, none a known magnet or with a U, 83 quadrupole couplings lay typically 10% from the measured ones, but small ones can be far off, and in four salts with nearly degenerate d orbitals Fe's Mössbauer splittings were mostly 1.6 to 3 times too large."}, "notes": ["The gradients are for atoms at rest. Vzz is the tensor's principal value of largest size. A coupling is the size of eQVzz/h, for the isotope's tabulated quadrupole moment Q (Stone, IAEA, INDC(NDS)-0833, 2021). A site's number counts its element's sites in the structure's order.", "Spin–orbit coupling is left out, which can move the gradients at and beside Hf. In our tests it moved some heavy elements' by next to nothing, and Bi's in Bi₂Se₃ by over half.", "The remaining notes are on the crystal's structure and ground state.", "r²SCAN can give a metal moments that are too large, or that the real one lacks, and can choose the wrong order.", "r²SCAN's large moments on V made several metals' volumes over 5% too large in our tests."], "caution": "Some of these results are doubtful; see the notes after them.", "values": {"sites": {"Hf": {"Vzz_1e21_V_per_m2": 5.52, "asymmetry": 0.45, "isotope": "177Hf", "quadrupole_coupling_size_MHz": 450, "highest_NQR_line_MHz": 94.3}, "V1": {"Vzz_1e21_V_per_m2": 4.17, "asymmetry": 0.51, "Vzz_axis": "at 35° to its shortest bond (to V)", "isotope": "51V", "quadrupole_coupling_size_MHz": 5.24, "highest_NQR_line_MHz": 1.09}, "V2": {"Vzz_1e21_V_per_m2": -2.29, "asymmetry": 0.8, "isotope": "51V", "quadrupole_coupling_size_MHz": 2.87, "highest_NQR_line_MHz": 0.573}}}, "structure": {"cell": {"a": 5.301, "c": 8.222}, "sites": [["Hf", "4f", "1/3", "2/3", 0.0626], ["V", "2a", 0, 0, 0], ["V", "6h", 0.8287, 0.6574, 0.25]], "relaxed_in": "r²SCAN", "starting_structure": "a calculated one from the Open Quantum Materials Database"}, "ground_state": {"method": "r²SCAN", "program": "dft", "energy_above_hull_meV_per_atom": 21, "magnetic_order": "antiferromagnetic", "kind_of_order_is_decided_in_this_method": false}, "notes_on_the_results": {"notes": ["By Löwdin's projections, V1's d orbitals hold 3.99 electrons, and dxy + dx²−y² − (dxz + dyz)/2 − dz² is −0.17, with z along the axis of Vzz; V2's d orbitals hold 4.00 electrons, and dxy + dx²−y² − (dxz + dyz)/2 − dz² is +0.06, with z along the axis of Vzz. These counts move charge from anions to cations, so they compare only between sites with like neighbours, and to about 0.03 electron. A positive imbalance makes Vzz more positive, but uneven p orbitals, which aren't counted, often outweigh it.", "At Hf, a coarser mesh of k-points may change the gradient by up to a quarter, or by 0.04 × 10²¹ V/m² where it is small.", "The gradients are those of the magnetic state, whose order, uneven filling of the orbitals or slight distortion can give a site a gradient or an asymmetry that the structure's symmetry forbids. Where it makes a site's atoms differ, the largest is given. Vzz runs from −2.29 to +2.23 at V2. An NQR line leaves out the hyperfine field of that order, which would split it.", "Where the asymmetry is near 1, Vzz's sign and axis say little.", "The remaining notes are on the crystal's structure and ground state.", "The magnetic order is undecided, since the lowest states are too close to rank with confidence.", "In its magnetic order, a distortion strains the crystal by up to 0.8% and shifts atoms by up to 0.04 Å, which is averaged out in the structure that is given."]}, "run_times": {"this_property": ["r²SCAN single point with electric field gradients, 2 runs (24 atoms, spin-polarised): 94 s (224 k-points) and 3.0 min (480 k-points) on 16 vCPUs.", "r²SCAN single point (24 atoms, 300 k-points, spin-polarised): 2.9 min on 16 vCPUs (AMD EPYC).", "Together these used 2.0 vCPU-hours."]}}